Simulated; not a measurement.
{"formula": "In2O3", "space_group": "Pbcn", "property": "point defect", "of": {"defect": "interstitial H"}, "method": {"name": "r²SCAN supercell at one k-point, searched from several starting structures in PBEsol, corrected for its size, and set against HSE06's band edges", "program": "VASP 6.6.1, with our DFT code for the band edges and the permittivity, and pydefect 0.10.1 for the correction", "known_error": "Hydrogen's levels were 0.07 eV from measured ones on average in eight semiconductors; formation energies were 0.5 eV off for Schottky and Frenkel pairs, nearly all in halides, and a like calculation of neutral oxygen vacancies was 0.8 eV off."}, "notes": ["Charges from +1 to −1 were calculated, in a supercell of 80 atoms whose images lie 11.0 Å apart. There, at one mean-value k-point, away from Γ, VASP relaxed twelve defect structures with PBEsol, and then, with r²SCAN, the best at each charge that the defect held. A relaxation stops, often at its first step in the second functional, once it is predicted to gain under 4 meV more in the first or 8 meV in the second, and that gain is counted. One that runs out of steps may have up to 50 meV left. The size correction (after Kumagai and Oba) uses a static permittivity of 12.1 to 15.0 by axis.", "Only its likeliest places were calculated, so a lower one may have been missed. Only the nearest neighbours are listed, so longer bonds may be left out. HSE06 often makes so wide a gap too narrow, by a few tenths of an eV or, in the widest, by over 2 eV, so levels may lie further from one edge or both than is given, and one just inside the true gap may be missed. The edges' error also passes into the formation energies of charged states, and of those with a shallow or localised carrier.", "The remaining notes are on the crystal's structure and ground state.", "The gap of an oxide of Zn, Cd, In or tetravalent Sn in r²SCAN is often half the real one."], "caution": "The crystal's structure or ground state is in some doubt; see the notes after the results.", "values": {"host_band_gap_eV": 2.48, "stable_charges": [1, 0], "transition_levels": [{"charges": "+1/0", "above_valence_band_eV": 2.46, "below_conduction_band_eV": 0.01, "kind": "shallow donor"}], "formation_energy_with_fermi_level_at_valence_band_top_eV": {"+1": -1.71, "0": 0.76}, "formation_energy_with_fermi_level_in_mid_gap_eV": -0.47, "growth_for_these_energies": {"favours_the_defect": "most", "chemical_potentials_from_elements_at_0_K_eV": {"H": -0.71}, "in_equilibrium_with": ["H₂ gas at 1000 K and 1 bar"]}}, "structure": {"cell": {"a": 7.974, "b": 5.516, "c": 5.611}, "sites": [["In", "8d", 0.1146, 0.2475, 0.0288], ["O", "4c", 0, 0.9573, 0.25], ["O", "8d", 0.1508, 0.3903, 0.3955]], "relaxed_in": "r²SCAN", "starting_structure": "a calculated one from the Materials Project"}, "ground_state": {"method": "r²SCAN", "program": "our DFT code", "energy_above_hull_meV_per_atom": 39, "magnetic_order": "none"}, "notes_on_the_results": {"notes": ["Aligned by the mean electrostatic potential, HSE06's valence-band top lies 0.74 eV below r²SCAN's, and its conduction-band bottom 0.15 eV above r²SCAN's, whose gap is 1.59 eV with the supercell's settings. Unless it is said below, a deep level stays put while those edges move, so its depth changes by that edge's shift.", "The level (+1/0) is shallow: no deeper state of its electron was found by a search that began in PBEsol, and a hydrogen-like model with a calculated band mass of 0.18 free-electron masses binds it by roughly 0.014 eV.", "At a charge of +1, it has 1 O at 1.02 Å.", "H₂ is taken as no richer than at 1000 K and 1 bar, and all else is at 0 K. Steam and hydrogen's other gaseous compounds are counted only as solids at 0 K, so in a crystal that hydrogen reduces easily the true formation energy is higher. With the Fermi level less than 1.71 eV above the valence-band top its energy is below zero, so it would form until it had pushed the Fermi level back.", "The remaining notes are on the crystal's structure and ground state.", "The crystal lies 39 meV per atom above another structure of this formula, a measured one (COD 2310009) in space group Ia-3."]}, "run_times": {"this_property": ["Our DFT code, r²SCAN single point (20 atoms, 36 k-points): 10 s on 4 vCPUs (AMD EPYC).", "Our DFT code, HSE06 single point with band energies (20 atoms, 32 k-points, bands at 2 k-points): 2.6 min on 16 vCPUs (Intel Xeon).", "Our DFT code, r²SCAN single point with band energies (20 atoms, 90 k-points, bands at 4 k-points): 10 s on 4 vCPUs (AMD EPYC).", "Our DFT code, r²SCAN DFPT Γ-point phonons, permittivity and Born charges with their ground state (20 atoms, 72 k-points, further k-points of its own for the field's response): 2.3 min on 16 vCPUs (AMD EPYC).", "pydefect, finite-size charge corrections, 12 runs: 1 to 2 s each on 4 vCPUs (AMD EPYC), summing to 23 s.", "Its runs, timed or not, include those on the perfect crystal, and any on an element, but not those behind its hull of competing phases."]}}